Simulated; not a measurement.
{"formula": "Ba2RhIrIn4", "space_group": "Amm2", "property": "plasma frequency and Fermi velocity", "method": {"name": "r²SCAN", "program": "The DFT code and BoltzTraP2 26.3.1", "known_error": "In our tests on 28 metals, its plasma frequencies missed the measured ones by 13% in the median and were mostly too high, most of all in the magnets Fe and FeSn, at 1.7 and 2.6 times the measured."}, "notes": ["BoltzTraP2 interpolated the bands from 1145 irreducible k-points. The sums over the Fermi surface are at 300 K, without spin–orbit coupling. The plasma frequency is Drude's, unscreened. All electrons are taken to have one mean free path λ, which isn't calculated. Correlations that make electrons heavier are left out."], "structure": {"cell": {"a": 8.055, "b": 4.493, "c": 11.617}, "sites": [["Ba", "2a", 0, 0, 0], ["Ba", "2b", 0.5, 0, 0.0999], ["Rh", "2a", 0, 0, 0.2643], ["Ir", "2b", 0.5, 0, 0.8317], ["In", "4c", 0.1939, 0, 0.717], ["In", "4c", 0.3049, 0, 0.3806]], "relaxed_in": "r²SCAN", "starting_structure": "a calculated one from the Open Quantum Materials Database"}, "values": {"plasma_frequency_eV": 3.65, "rms_fermi_velocity_1e5_m_per_s": 5.5, "resistivity_times_mean_free_path_1e-16_ohm_m2": 21.7, "lowest_plasma_frequency_eV": 2.73, "highest_plasma_frequency_eV": 4.25, "resistivity_times_mean_free_path_along_best_axis_1e-16_ohm_m2": 16.5, "resistivity_times_mean_free_path_along_worst_axis_1e-16_ohm_m2": 33.5}, "ground_state": {"method": "r²SCAN", "program": "dft", "energy_above_hull_meV_per_atom": 19, "magnetic_order": "none"}, "notes_on_the_results": {"notes": ["The plasma frequency is 4.25 eV along b, 3.82 along a and 2.73 along c, with a root mean square of 3.65. On their own k-mesh, these sums have 0.44 states per eV and atom at the Fermi level.", "The resistivity times λ is 16.5 × 10⁻¹⁶ Ω m² along b, 20.8 along a and 33.5 along c, with a harmonic mean of 21.7."]}, "run_times": {"this_property": ["r²SCAN single point with band energies (8 atoms, 240 k-points, bands at 83 k-points): 35 s on 4 vCPUs (AMD EPYC).", "r²SCAN single point with band energies, 6 runs (8 atoms, 240 k-points): from 16 s (bands at 172 k-points) to 40 s (bands at 1,145 k-points) on 16 vCPUs (AMD EPYC), summing to 2.7 min.", "BoltzTraP2, band interpolation and Boltzmann transport, 4 runs (8 atoms, 6 bands): from 4 s (83 irreducible k-points) to 10 s (1,145 irreducible k-points) on 4 vCPUs (AMD EPYC), summing to 25 s.", "Together these used 47 vCPU-minutes."]}}